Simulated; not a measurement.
{"material": "amorphous Hf₀.₈Al₀.₂O₁.₁₆N₀.₅ on GaN", "family": "amorphous insulators on GaN and silicon carbide", "design": {"channel": "GaN", "host": "Hf", "guest": "Al", "share": 0.2, "nitrogen": 0.3}, "what": "one periodic stack of amorphous Hf₀.₈Al₀.₂O₁.₁₆N₀.₅ and GaN(0001), with two interfaces", "formula": "Al8Ga120Hf32H18N142O52", "method": "Quenched from the melt with the learned potential PET-MAD, and partly relaxed in r²SCAN with the channel's inner planes held. The barriers use this stack's line-up, HSE06 edges for the channel, and dielectric-dependent PBE0 edges for the vibrating glass. The channel is two mirrored halves, whose backs are capped with hydrogen and face each other across a gap.", "check_against_measurements": {"summary": "Barriers for holes were compared with 18 photoemission values from three groups, mostly of simple oxides on GaN. A change of insulator within one group's values was 0.63 eV off, against 1.03 eV for predicting no change, but among the metal oxides alone it was hardly better than predicting no change. Barriers for electrons failed the same check (1.6 eV off, no better than no change), and oxynitrides, the interface's own dipole and the other properties are unchecked.", "properties": {"barrier for holes": {"bar": "missed, with an error in a change of 0.63 eV, where 0.5 was allowed and predicting no change gives 1.03", "least_change_taken_as_resolved": "0.65 eV"}}, "failed": {"barrier for electrons": "an error in a change of 1.63 eV, against a bar of 0.50 and 1.60 for predicting no change"}}, "known_limit": "Against 12 measured cases on GaN and SiC, ten of this method's conduction edges were within about 0.8 eV, as often high as low. MgO's was about 3 eV too low, and that of an oxide of Al and Ti 1.5 eV too high. So a change in the barrier for electrons between insulators was no better than predicting none.", "caveats": ["By our own rule, a cell is partly crystallised if its cations' strongest Bragg peak is over half a perfect crystal's. Glassy ones have 0.15 to 0.4 of it, and some lie between.", "The hybrid's gaps of these glasses can miss those of real films by about 2 eV either way. Silica's is 9.9 eV against a measured 8.9 (Afanas'ev and Stesmans, 2000), and MgO's barriers on GaN are 2.3 eV for holes and 0.1 for electrons, against a measured 1.2 and 2.8 (Supardan and colleagues, 2019)."], "against_photoemission": "This very pair wasn't compared. In the check's HfO₂ on GaN, the barrier for holes is 0.31 eV above the median of 2 series of measurements (whose values span 1.3 eV). Nitrogen moves the valence edge, and this design may miss by another amount.", "quench_ps": 13.8, "partly_crystallised": false, "strongest_bragg_peak_of_the_cations": 0.241, "barriers_ev": {"electrons": 0.939, "holes": 0.237}, "r2scan_gap_at_one_k_point_ev": 2.141, "largest_force_left_ev_angstrom": 0.095, "structure_from_learned_potential": {"lattice_angstrom": [[9.567, 5.524, 0.0], [-9.567, 5.524, 0.0], [0.0, 0.0, 44.069]], "sites_fractional": [["Ga", 0.9966, 0.5001, 0.6336], ["Ga", 0.1655, 0.8425, 0.634], ["Ga", 0.9914, 0.003, 0.6363], ["Ga", 0.1644, 0.3354, 0.637], ["Ga", 0.3241, 0.6663, 0.6373], ["Ga", 0.3335, 0.1731, 0.6354], ["Ga", 0.4967, 0.5076, 0.6389], ["Ga", 0.6619, 0.8391, 0.637], ["Ga", 0.4943, 0.0089, 0.6377], ["Ga", 0.666, 0.3425, 0.638], ["Ga", 0.8338, 0.6695, 0.636], ["Ga", 0.8244, 0.1721, 0.6369], ["N", 0.1631, 0.6721, 0.6221], ["N", 0.3319, 0.0072, 0.6207], ["N", 0.1618, 0.1673, 0.623], ["N", 0.3302, 0.5032, 0.6223], ["N", 0.4935, 0.8375, 0.6242], ["N", 0.4991, 0.343, 0.623], ["N", 0.6655, 0.672, 0.6243], ["N", 0.8268, 0.0037, 0.6222], ["N", 0.6596, 0.1731, 0.6215], ["N", 0.8322, 0.5048, 0.6211], ["N", 0.9948, 0.8382, 0.6215], ["N", 0.9975, 0.3323, 0.6218], ["Ga", 0.1667, 0.6673, 0.5774], ["Ga", 0.3343, 0.0015, 0.577], ["Ga", 0.166, 0.1666, 0.5779], ["Ga", 0.3333, 0.5002, 0.578], ["Ga", 0.499, 0.8343, 0.5785], ["Ga", 0.5008, 0.3351, 0.5783], ["Ga", 0.6662, 0.6669, 0.5784], ["Ga", 0.8325, 0.0006, 0.5778], ["Ga", 0.6656, 0.1676, 0.5778], ["Ga", 0.8325, 0.4999, 0.5772], ["Ga", 0.9989, 0.8338, 0.5773], ["Ga", 0.9996, 0.3322, 0.5775], ["N", 0.0, 0.5, 0.5632], ["N", 0.1667, 0.8333, 0.5632], ["N", 0.0, 0.0, 0.5632], ["N", 0.1667, 0.3333, 0.5632], ["N", 0.3333, 0.6667, 0.5632], ["N", 0.3333, 0.1667, 0.5632], ["N", 0.5, 0.5, 0.5632], ["N", 0.6667, 0.8333, 0.5632], ["N", 0.5, 0.0, 0.5632], ["N", 0.6667, 0.3333, 0.5632], ["N", 0.8333, 0.6667, 0.5632], ["N", 0.8333, 0.1667, 0.5632], ["Ga", 0.0, 0.5, 0.5188], ["Ga", 0.1667, 0.8333, 0.5188], ["Ga", 0.0, 0.0, 0.5188], ["Ga", 0.1667, 0.3333, 0.5188], ["Ga", 0.3333, 0.6667, 0.5188], ["Ga", 0.3333, 0.1667, 0.5188], ["Ga", 0.5, 0.5, 0.5188], ["Ga", 0.6667, 0.8333, 0.5188], ["Ga", 0.5, 0.0, 0.5188], ["Ga", 0.6667, 0.3333, 0.5188], ["Ga", 0.8333, 0.6667, 0.5188], ["Ga", 0.8333, 0.1667, 0.5188], ["N", 0.1667, 0.6667, 0.5043], ["N", 0.3333, 1.0, 0.5043], ["N", 0.1667, 0.1667, 0.5043], ["N", 0.3333, 0.5, 0.5043], ["N", 0.5, 0.8333, 0.5043], ["N", 0.5, 0.3333, 0.5043], ["N", 0.6667, 0.6667, 0.5043], ["N", 0.8333, 1.0, 0.5043], ["N", 0.6667, 0.1667, 0.5043], ["N", 0.8333, 0.5, 0.5043], ["N", 0.0, 0.8333, 0.5043], ["N", 1.0, 0.3333, 0.5043], ["Ga", 0.1667, 0.6667, 0.4599], ["Ga", 0.3333, 1.0, 0.4599], ["Ga", 0.1667, 0.1667, 0.4599], ["Ga", 0.3333, 0.5, 0.4599], ["Ga", 0.5, 0.8333, 0.4599], ["Ga", 0.5, 0.3333, 0.4599], ["Ga", 0.6667, 0.6667, 0.4599], ["Ga", 0.8333, 1.0, 0.4599], ["Ga", 0.6667, 0.1667, 0.4599], ["Ga", 0.8333, 0.5, 0.4599], ["Ga", 0.0, 0.8333, 0.4599], ["Ga", 1.0, 0.3333, 0.4599], ["N", 0.0, 0.5, 0.4454], ["N", 0.1667, 0.8333, 0.4454], ["N", 0.0, 0.0, 0.4454], ["N", 0.1667, 0.3333, 0.4454], ["N", 0.3333, 0.6667, 0.4454], ["N", 0.3333, 0.1667, 0.4454], ["N", 0.5, 0.5, 0.4454], ["N", 0.6667, 0.8333, 0.4454], ["N", 0.5, 0.0, 0.4454], ["N", 0.6667, 0.3333, 0.4454], ["N", 0.8333, 0.6667, 0.4454], ["N", 0.8333, 0.1667, 0.4454], ["Ga", 0.0, 0.5, 0.4009], ["Ga", 0.1667, 0.8333, 0.4009], ["Ga", 0.0, 0.0, 0.4009], ["Ga", 0.1667, 0.3333, 0.4009], ["Ga", 0.3333, 0.6667, 0.4009], ["Ga", 0.3333, 0.1667, 0.4009], ["Ga", 0.5, 0.5, 0.4009], ["Ga", 0.6667, 0.8333, 0.4009], ["Ga", 0.5, 0.0, 0.4009], ["Ga", 0.6667, 0.3333, 0.4009], ["Ga", 0.8333, 0.6667, 0.4009], ["Ga", 0.8333, 0.1667, 0.4009], ["N", 0.1667, 0.6667, 0.3864], ["N", 0.3333, 1.0, 0.3864], ["N", 0.1667, 0.1667, 0.3864], ["N", 0.3333, 0.5, 0.3864], ["N", 0.5, 0.8333, 0.3864], ["N", 0.5, 0.3333, 0.3864], ["N", 0.6667, 0.6667, 0.3864], ["N", 0.8333, 1.0, 0.3864], ["N", 0.6667, 0.1667, 0.3864], ["N", 0.8333, 0.5, 0.3864], ["N", 0.0, 0.8333, 0.3864], ["N", 1.0, 0.3333, 0.3864], ["H", 0.3333, 1.0, 0.3633], ["H", 0.1667, 0.1667, 0.3633], ["H", 0.3333, 0.5, 0.3633], ["H", 0.5, 0.8333, 0.3633], ["H", 0.6667, 0.6667, 0.3633], ["H", 0.6667, 0.1667, 0.3633], ["H", 0.8333, 0.5, 0.3633], ["H", 0.0, 0.8333, 0.3633], ["H", 1.0, 0.3333, 0.3633], ["Ga", 0.9953, 0.4985, 0.0028], ["Ga", 0.1717, 0.8302, 0.0013], ["Ga", 0.0036, 0.9952, 0.9984], ["Ga", 0.1712, 0.3294, 0.0007], ["Ga", 0.3338, 0.6603, 0.9983], ["Ga", 0.3359, 0.1628, 0.0018], ["Ga", 0.5039, 0.4971, 0.0025], ["Ga", 0.6678, 0.829, 0.9991], ["Ga", 0.5021, 0.9948, 0.9992], ["Ga", 0.6668, 0.3263, 0.9999], ["Ga", 0.8359, 0.6634, 0.0011], ["Ga", 0.834, 0.1614, 0.9988], ["N", 0.1697, 0.6635, 0.0151], ["N", 0.3383, 0.997, 0.0151], ["N", 0.1673, 0.1617, 0.0149], ["N", 0.3358, 0.4971, 0.0154], ["N", 0.5006, 0.8278, 0.0133], ["N", 0.502, 0.3292, 0.015], ["N", 0.6703, 0.6666, 0.0149], ["N", 0.8355, 0.9953, 0.0133], ["N", 0.668, 0.1591, 0.0145], ["N", 0.8276, 0.4949, 0.0157], ["N", 0.0037, 0.8304, 0.0147], ["N", 0.0002, 0.3285, 0.0138], ["Ga", 0.1679, 0.6667, 0.0591], ["Ga", 0.3343, 0.9996, 0.0592], ["Ga", 0.1664, 0.1658, 0.059], ["Ga", 0.3334, 0.5001, 0.0592], ["Ga", 0.5, 0.8325, 0.0583], ["Ga", 0.5006, 0.3327, 0.0592], ["Ga", 0.6675, 0.6674, 0.0592], ["Ga", 0.8338, 0.9995, 0.0582], ["Ga", 0.6669, 0.1654, 0.0587], ["Ga", 0.8321, 0.4994, 0.0595], ["Ga", 0.0006, 0.8335, 0.0589], ["Ga", 0.9998, 0.332, 0.0587], ["N", 0.0, 0.5, 0.0735], ["N", 0.1667, 0.8333, 0.0735], ["N", 0.0, 0.0, 0.0735], ["N", 0.1667, 0.3333, 0.0735], ["N", 0.3333, 0.6667, 0.0735], ["N", 0.3333, 0.1667, 0.0735], ["N", 0.5, 0.5, 0.0735], ["N", 0.6667, 0.8333, 0.0735], ["N", 0.5, 0.0, 0.0735], ["N", 0.6667, 0.3333, 0.0735], ["N", 0.8333, 0.6667, 0.0735], ["N", 0.8333, 0.1667, 0.0735], ["Ga", 0.0, 0.5, 0.1179], ["Ga", 0.1667, 0.8333, 0.1179], ["Ga", 0.0, 0.0, 0.1179], ["Ga", 0.1667, 0.3333, 0.1179], ["Ga", 0.3333, 0.6667, 0.1179], ["Ga", 0.3333, 0.1667, 0.1179], ["Ga", 0.5, 0.5, 0.1179], ["Ga", 0.6667, 0.8333, 0.1179], ["Ga", 0.5, 0.0, 0.1179], ["Ga", 0.6667, 0.3333, 0.1179], ["Ga", 0.8333, 0.6667, 0.1179], ["Ga", 0.8333, 0.1667, 0.1179], ["N", 0.1667, 0.6667, 0.1324], ["N", 0.3333, 1.0, 0.1324], ["N", 0.1667, 0.1667, 0.1324], ["N", 0.3333, 0.5, 0.1324], ["N", 0.5, 0.8333, 0.1324], ["N", 0.5, 0.3333, 0.1324], ["N", 0.6667, 0.6667, 0.1324], ["N", 0.8333, 1.0, 0.1324], ["N", 0.6667, 0.1667, 0.1324], ["N", 0.8333, 0.5, 0.1324], ["N", 0.0, 0.8333, 0.1324], ["N", 1.0, 0.3333, 0.1324], ["Ga", 0.1667, 0.6667, 0.1768], ["Ga", 0.3333, 1.0, 0.1768], ["Ga", 0.1667, 0.1667, 0.1768], ["Ga", 0.3333, 0.5, 0.1768], ["Ga", 0.5, 0.8333, 0.1768], ["Ga", 0.5, 0.3333, 0.1768], ["Ga", 0.6667, 0.6667, 0.1768], ["Ga", 0.8333, 1.0, 0.1768], ["Ga", 0.6667, 0.1667, 0.1768], ["Ga", 0.8333, 0.5, 0.1768], ["Ga", 0.0, 0.8333, 0.1768], ["Ga", 1.0, 0.3333, 0.1768], ["N", 0.0, 0.5, 0.1913], ["N", 0.1667, 0.8333, 0.1913], ["N", 0.0, 0.0, 0.1913], ["N", 0.1667, 0.3333, 0.1913], ["N", 0.3333, 0.6667, 0.1913], ["N", 0.3333, 0.1667, 0.1913], ["N", 0.5, 0.5, 0.1913], ["N", 0.6667, 0.8333, 0.1913], ["N", 0.5, 0.0, 0.1913], ["N", 0.6667, 0.3333, 0.1913], ["N", 0.8333, 0.6667, 0.1913], ["N", 0.8333, 0.1667, 0.1913], ["Ga", 0.0, 0.5, 0.2357], ["Ga", 0.1667, 0.8333, 0.2357], ["Ga", 0.0, 0.0, 0.2357], ["Ga", 0.1667, 0.3333, 0.2357], ["Ga", 0.3333, 0.6667, 0.2357], ["Ga", 0.3333, 0.1667, 0.2357], ["Ga", 0.5, 0.5, 0.2357], ["Ga", 0.6667, 0.8333, 0.2357], ["Ga", 0.5, 0.0, 0.2357], ["Ga", 0.6667, 0.3333, 0.2357], ["Ga", 0.8333, 0.6667, 0.2357], ["Ga", 0.8333, 0.1667, 0.2357], ["N", 0.1667, 0.6667, 0.2503], ["N", 0.3333, 1.0, 0.2503], ["N", 0.1667, 0.1667, 0.2503], ["N", 0.3333, 0.5, 0.2503], ["N", 0.5, 0.8333, 0.2503], ["N", 0.5, 0.3333, 0.2503], ["N", 0.6667, 0.6667, 0.2503], ["N", 0.8333, 1.0, 0.2503], ["N", 0.6667, 0.1667, 0.2503], ["N", 0.8333, 0.5, 0.2503], ["N", 0.0, 0.8333, 0.2503], ["N", 1.0, 0.3333, 0.2503], ["H", 0.3333, 1.0, 0.2734], ["H", 0.1667, 0.1667, 0.2734], ["H", 0.3333, 0.5, 0.2734], ["H", 0.5, 0.8333, 0.2734], ["H", 0.6667, 0.6667, 0.2734], ["H", 0.6667, 0.1667, 0.2734], ["H", 0.8333, 0.5, 0.2734], ["H", 0.0, 0.8333, 0.2734], ["H", 1.0, 0.3333, 0.2734], ["Hf", 0.1866, 0.1726, 0.9341], ["Hf", 0.7151, 0.9804, 0.8548], ["O", 0.9929, 0.48, 0.6756], ["O", 0.4516, 0.171, 0.8522], ["Hf", 0.9785, 0.5384, 0.8122], ["O", 0.3027, 0.6416, 0.6793], ["O", 0.9784, 0.2819, 0.7292], ["O", 0.8041, 0.3964, 0.7927], ["Hf", 0.6828, 0.1799, 0.9292], ["Hf", 0.116, 0.4598, 0.7069], ["Hf", 0.4095, 0.8006, 0.8213], ["O", 0.0404, 0.402, 0.7935], ["Hf", 0.6675, 0.4346, 0.7623], ["Al", 0.5909, 0.4505, 0.8245], ["Hf", 0.4724, 0.6958, 0.7052], ["N", 0.2227, 0.1639, 0.7332], ["N", 0.4831, 0.3969, 0.7435], ["O", 0.3425, 0.8384, 0.9015], ["Hf", 0.2918, 0.0324, 0.7076], ["O", 0.7612, 0.3397, 0.7361], ["O", 0.8229, 0.6063, 0.742], ["O", 0.8152, 0.1336, 0.9556], ["N", 0.4518, 0.1106, 0.7399], ["O", 0.2093, 0.992, 0.9115], ["Hf", 0.8021, 0.0106, 0.7032], ["O", 0.0235, 0.6794, 0.9013], ["N", 0.1333, 0.2872, 0.8479], ["N", 0.4905, 0.6291, 0.9084], ["O", 0.1626, 0.8894, 0.6742], ["N", 0.8329, 0.3318, 0.9016], ["O", 0.6636, 0.2906, 0.9597], ["O", 0.2855, 0.3423, 0.79], ["Hf", 0.862, 0.5115, 0.703], ["O", 0.5288, 0.99, 0.8437], ["O", 0.9261, 0.6677, 0.8363], ["N", 0.6257, 0.573, 0.7932], ["N", 0.6909, 0.3683, 0.6803], ["N", 0.3428, 0.3326, 0.9069], ["N", 0.1917, 0.3406, 0.9571], ["Hf", 0.2534, 0.7148, 0.7567], ["O", 0.1925, 0.041, 0.7915], ["Hf", 0.039, 0.0229, 0.7598], ["Al", 0.9874, 0.7392, 0.7562], ["Hf", 0.194, 0.663, 0.8752], ["N", 0.0736, 0.5917, 0.732], ["N", 0.675, 0.9727, 0.9012], ["O", 0.5209, 0.5093, 0.9606], ["Hf", 0.6267, 0.1964, 0.8265], ["N", 0.6786, 0.492, 0.9041], ["O", 0.4137, 0.8227, 0.7287], ["Hf", 0.0153, 0.8149, 0.9336], ["Hf", 0.9821, 0.3218, 0.8747], ["N", 0.929, 0.8325, 0.7857], ["O", 0.4649, 0.0368, 0.6791], ["Hf", 0.8682, 0.2566, 0.7668], ["O", 0.3093, 0.5096, 0.7298], ["O", 0.4814, 0.5266, 0.6816], ["O", 0.8936, 0.9883, 0.8488], ["Hf", 0.0755, 0.8607, 0.8214], ["Hf", 0.7259, 0.7905, 0.7814], ["Al", 0.1189, 0.2987, 0.806], ["Hf", 0.3576, 0.1975, 0.7687], ["O", 0.3332, 0.6363, 0.7865], ["N", 0.3439, 0.6427, 0.8518], ["O", 0.9514, 0.9718, 0.6797], ["N", 0.3289, 0.6368, 0.9548], ["O", 0.1877, 0.8513, 0.959], ["N", 0.7841, 0.1499, 0.6782], ["O", 0.8774, 0.6807, 0.679], ["Hf", 0.6723, 0.6399, 0.9288], ["O", 0.0185, 0.1327, 0.9013], ["O", 0.8449, 0.6799, 0.9588], ["N", 0.0107, 0.9956, 0.955], ["N", 0.0825, 0.8841, 0.7299], ["O", 0.1784, 0.3395, 0.6798], ["O", 0.8379, 0.9403, 0.7443], ["Hf", 0.1298, 0.4834, 0.9433], ["O", 0.4741, 0.435, 0.8522], ["O", 0.5742, 0.7087, 0.7475], ["O", 0.0943, 0.7196, 0.7859], ["O", 0.6942, 0.3975, 0.8472], ["Al", 0.0613, 0.1042, 0.8624], ["N", 0.0102, 0.4941, 0.854], ["Hf", 0.489, 0.8027, 0.9254], ["O", 0.6302, 0.8452, 0.8149], ["Al", 0.3775, 0.486, 0.9383], ["O", 0.988, 0.5093, 0.9618], ["O", 0.3282, 0.1436, 0.9596], ["O", 0.4825, 0.133, 0.9092], ["Al", 0.0027, 0.849, 0.6921], ["O", 0.8444, 0.8162, 0.9105], ["Hf", 0.3387, 0.3432, 0.7054], ["Hf", 0.6402, 0.1826, 0.7011], ["O", 0.3895, 0.8962, 0.7827], ["O", 0.6646, 0.8268, 0.955], ["Hf", 0.4299, 0.5234, 0.7702], ["O", 0.5367, 0.2972, 0.7986], ["N", 0.1624, 0.4746, 0.8987], ["O", 0.796, 0.1856, 0.8453], ["O", 0.4863, 0.9798, 0.9553], ["Al", 0.5277, 0.0083, 0.7571], ["Hf", 0.8501, 0.5112, 0.8819], ["Hf", 0.5062, 0.3229, 0.888], ["O", 0.9848, 0.1562, 0.7839], ["Al", 0.3432, 0.0052, 0.9403], ["O", 0.682, 0.0584, 0.7334], ["Hf", 0.3245, 0.4668, 0.8718], ["Hf", 0.8408, 0.9878, 0.9292], ["N", 0.2346, 0.8223, 0.8416], ["Hf", 0.3221, 0.9894, 0.8727], ["O", 0.6458, 0.8384, 0.6819], ["O", 0.3406, 0.1961, 0.6782], ["O", 0.1487, 0.0079, 0.8554], ["O", 0.6604, 0.1235, 0.7865]]}, "structure_after_r2scan": {"lattice_angstrom": [[9.567, 5.524, 0.0], [-9.567, 5.524, 0.0], [0.0, 0.0, 44.069]], "sites_fractional": [["Ga", 0.9969, 0.4976, 0.6339], ["Ga", 0.1653, 0.8398, 0.6338], ["Ga", 0.9922, 0.0001, 0.6364], ["Ga", 0.1649, 0.3331, 0.6369], ["Ga", 0.3248, 0.6641, 0.6376], ["Ga", 0.3333, 0.1701, 0.6354], ["Ga", 0.4968, 0.5046, 0.6388], ["Ga", 0.6622, 0.8366, 0.6375], ["Ga", 0.494, 0.0059, 0.6374], ["Ga", 0.6657, 0.3397, 0.6382], ["Ga", 0.8341, 0.6669, 0.6362], ["Ga", 0.8246, 0.1694, 0.6369], ["N", 0.1633, 0.6696, 0.6221], ["N", 0.3315, 0.0047, 0.6204], ["N", 0.1619, 0.1648, 0.6228], ["N", 0.3306, 0.5012, 0.6222], ["N", 0.4941, 0.8351, 0.6241], ["N", 0.4988, 0.3403, 0.6228], ["N", 0.6659, 0.6699, 0.6242], ["N", 0.8272, 0.0008, 0.6222], ["N", 0.6594, 0.1705, 0.6214], ["N", 0.8326, 0.5026, 0.6211], ["N", 0.9946, 0.8356, 0.6212], ["N", 0.998, 0.3305, 0.6217], ["Ga", 0.1668, 0.6671, 0.5776], ["Ga", 0.3342, 0.0013, 0.577], ["Ga", 0.1659, 0.1664, 0.578], ["Ga", 0.3333, 0.5, 0.5781], ["Ga", 0.4991, 0.834, 0.5787], ["Ga", 0.5008, 0.3349, 0.5784], ["Ga", 0.6663, 0.6669, 0.5786], ["Ga", 0.8324, 0.0002, 0.578], ["Ga", 0.6655, 0.1674, 0.5779], ["Ga", 0.8326, 0.4999, 0.5774], ["Ga", 0.9988, 0.8337, 0.5773], ["Ga", 0.9998, 0.3321, 0.5776], ["N", 0.0, 0.5, 0.5632], ["N", 0.1667, 0.8333, 0.5632], ["N", 0.0, 0.0, 0.5632], ["N", 0.1667, 0.3333, 0.5632], ["N", 0.3333, 0.6667, 0.5632], ["N", 0.3333, 0.1667, 0.5632], ["N", 0.5, 0.5, 0.5632], ["N", 0.6667, 0.8333, 0.5632], ["N", 0.5, 0.0, 0.5632], ["N", 0.6667, 0.3333, 0.5632], ["N", 0.8333, 0.6667, 0.5632], ["N", 0.8333, 0.1667, 0.5632], ["Ga", 0.0, 0.5, 0.5188], ["Ga", 0.1667, 0.8333, 0.5188], ["Ga", 0.0, 0.0, 0.5188], ["Ga", 0.1667, 0.3333, 0.5188], ["Ga", 0.3333, 0.6667, 0.5188], ["Ga", 0.3333, 0.1667, 0.5188], ["Ga", 0.5, 0.5, 0.5188], ["Ga", 0.6667, 0.8333, 0.5188], ["Ga", 0.5, 0.0, 0.5188], ["Ga", 0.6667, 0.3333, 0.5188], ["Ga", 0.8333, 0.6667, 0.5188], ["Ga", 0.8333, 0.1667, 0.5188], ["N", 0.1667, 0.6667, 0.5043], ["N", 0.3333, 1.0, 0.5043], ["N", 0.1667, 0.1667, 0.5043], ["N", 0.3333, 0.5, 0.5043], ["N", 0.5, 0.8333, 0.5043], ["N", 0.5, 0.3333, 0.5043], ["N", 0.6667, 0.6667, 0.5043], ["N", 0.8333, 1.0, 0.5043], ["N", 0.6667, 0.1667, 0.5043], ["N", 0.8333, 0.5, 0.5043], ["N", 0.0, 0.8333, 0.5043], ["N", 1.0, 0.3333, 0.5043], ["Ga", 0.1667, 0.6667, 0.4599], ["Ga", 0.3333, 1.0, 0.4599], ["Ga", 0.1667, 0.1667, 0.4599], ["Ga", 0.3333, 0.5, 0.4599], ["Ga", 0.5, 0.8333, 0.4599], ["Ga", 0.5, 0.3333, 0.4599], ["Ga", 0.6667, 0.6667, 0.4599], ["Ga", 0.8333, 1.0, 0.4599], ["Ga", 0.6667, 0.1667, 0.4599], ["Ga", 0.8333, 0.5, 0.4599], ["Ga", 0.0, 0.8333, 0.4599], ["Ga", 1.0, 0.3333, 0.4599], ["N", 0.0, 0.5, 0.4454], ["N", 0.1667, 0.8333, 0.4454], ["N", 0.0, 0.0, 0.4454], ["N", 0.1667, 0.3333, 0.4454], ["N", 0.3333, 0.6667, 0.4454], ["N", 0.3333, 0.1667, 0.4454], ["N", 0.5, 0.5, 0.4454], ["N", 0.6667, 0.8333, 0.4454], ["N", 0.5, 0.0, 0.4454], ["N", 0.6667, 0.3333, 0.4454], ["N", 0.8333, 0.6667, 0.4454], ["N", 0.8333, 0.1667, 0.4454], ["Ga", 0.0, 0.5, 0.4009], ["Ga", 0.1667, 0.8333, 0.4009], ["Ga", 0.0, 0.0, 0.4009], ["Ga", 0.1667, 0.3333, 0.4009], ["Ga", 0.3333, 0.6667, 0.4009], ["Ga", 0.3333, 0.1667, 0.4009], ["Ga", 0.5, 0.5, 0.4009], ["Ga", 0.6667, 0.8333, 0.4009], ["Ga", 0.5, 0.0, 0.4009], ["Ga", 0.6667, 0.3333, 0.4009], ["Ga", 0.8333, 0.6667, 0.4009], ["Ga", 0.8333, 0.1667, 0.4009], ["N", 0.1667, 0.6667, 0.3864], ["N", 0.3333, 1.0, 0.3864], ["N", 0.1667, 0.1667, 0.3864], ["N", 0.3333, 0.5, 0.3864], ["N", 0.5, 0.8333, 0.3864], ["N", 0.5, 0.3333, 0.3864], ["N", 0.6667, 0.6667, 0.3864], ["N", 0.8333, 1.0, 0.3864], ["N", 0.6667, 0.1667, 0.3864], ["N", 0.8333, 0.5, 0.3864], ["N", 0.0, 0.8333, 0.3864], ["N", 1.0, 0.3333, 0.3864], ["H", 0.3333, 1.0, 0.3633], ["H", 0.1667, 0.1667, 0.3633], ["H", 0.3333, 0.5, 0.3633], ["H", 0.5, 0.8333, 0.3633], ["H", 0.6667, 0.6667, 0.3633], ["H", 0.6667, 0.1667, 0.3633], ["H", 0.8333, 0.5, 0.3633], ["H", 0.0, 0.8333, 0.3633], ["H", 1.0, 0.3333, 0.3633], ["Ga", 0.9978, 0.5, 0.0025], ["Ga", 0.1732, 0.8319, 0.0011], ["Ga", 0.006, 0.9977, 0.998], ["Ga", 0.1745, 0.3323, 0.0002], ["Ga", 0.3366, 0.6628, 0.998], ["Ga", 0.3377, 0.1645, 0.0017], ["Ga", 0.5062, 0.4994, 0.002], ["Ga", 0.6701, 0.8312, 0.9988], ["Ga", 0.5038, 0.9966, 0.9992], ["Ga", 0.6689, 0.3286, 0.9994], ["Ga", 0.8383, 0.6655, 0.0007], ["Ga", 0.8359, 0.1633, 0.9986], ["N", 0.1717, 0.6654, 0.015], ["N", 0.34, 0.9987, 0.0151], ["N", 0.1698, 0.1642, 0.0148], ["N", 0.3388, 0.4996, 0.0153], ["N", 0.5032, 0.8302, 0.0133], ["N", 0.5041, 0.3312, 0.0148], ["N", 0.6727, 0.6687, 0.0146], ["N", 0.8374, 0.9973, 0.0132], ["N", 0.6699, 0.1613, 0.0143], ["N", 0.8302, 0.4969, 0.0154], ["N", 0.0055, 0.8324, 0.0146], ["N", 0.0026, 0.3301, 0.0137], ["Ga", 0.1681, 0.6669, 0.0589], ["Ga", 0.3345, 0.9997, 0.0591], ["Ga", 0.1665, 0.1662, 0.0588], ["Ga", 0.3337, 0.5003, 0.059], ["Ga", 0.5002, 0.8327, 0.0581], ["Ga", 0.5008, 0.333, 0.059], ["Ga", 0.6677, 0.6677, 0.0589], ["Ga", 0.8339, 0.9997, 0.058], ["Ga", 0.667, 0.1656, 0.0585], ["Ga", 0.8322, 0.4995, 0.0593], ["Ga", 0.0008, 0.8337, 0.0587], ["Ga", 0.0, 0.332, 0.0584], ["N", 0.0, 0.5, 0.0735], ["N", 0.1667, 0.8333, 0.0735], ["N", 0.0, 0.0, 0.0735], ["N", 0.1667, 0.3333, 0.0735], ["N", 0.3333, 0.6667, 0.0735], ["N", 0.3333, 0.1667, 0.0735], ["N", 0.5, 0.5, 0.0735], ["N", 0.6667, 0.8333, 0.0735], ["N", 0.5, 0.0, 0.0735], ["N", 0.6667, 0.3333, 0.0735], ["N", 0.8333, 0.6667, 0.0735], ["N", 0.8333, 0.1667, 0.0735], ["Ga", 0.0, 0.5, 0.1179], ["Ga", 0.1667, 0.8333, 0.1179], ["Ga", 0.0, 0.0, 0.1179], ["Ga", 0.1667, 0.3333, 0.1179], ["Ga", 0.3333, 0.6667, 0.1179], ["Ga", 0.3333, 0.1667, 0.1179], ["Ga", 0.5, 0.5, 0.1179], ["Ga", 0.6667, 0.8333, 0.1179], ["Ga", 0.5, 0.0, 0.1179], ["Ga", 0.6667, 0.3333, 0.1179], ["Ga", 0.8333, 0.6667, 0.1179], ["Ga", 0.8333, 0.1667, 0.1179], ["N", 0.1667, 0.6667, 0.1324], ["N", 0.3333, 1.0, 0.1324], ["N", 0.1667, 0.1667, 0.1324], ["N", 0.3333, 0.5, 0.1324], ["N", 0.5, 0.8333, 0.1324], ["N", 0.5, 0.3333, 0.1324], ["N", 0.6667, 0.6667, 0.1324], ["N", 0.8333, 1.0, 0.1324], ["N", 0.6667, 0.1667, 0.1324], ["N", 0.8333, 0.5, 0.1324], ["N", 0.0, 0.8333, 0.1324], ["N", 1.0, 0.3333, 0.1324], ["Ga", 0.1667, 0.6667, 0.1768], ["Ga", 0.3333, 1.0, 0.1768], ["Ga", 0.1667, 0.1667, 0.1768], ["Ga", 0.3333, 0.5, 0.1768], ["Ga", 0.5, 0.8333, 0.1768], ["Ga", 0.5, 0.3333, 0.1768], ["Ga", 0.6667, 0.6667, 0.1768], ["Ga", 0.8333, 1.0, 0.1768], ["Ga", 0.6667, 0.1667, 0.1768], ["Ga", 0.8333, 0.5, 0.1768], ["Ga", 0.0, 0.8333, 0.1768], ["Ga", 1.0, 0.3333, 0.1768], ["N", 0.0, 0.5, 0.1913], ["N", 0.1667, 0.8333, 0.1913], ["N", 0.0, 0.0, 0.1913], ["N", 0.1667, 0.3333, 0.1913], ["N", 0.3333, 0.6667, 0.1913], ["N", 0.3333, 0.1667, 0.1913], ["N", 0.5, 0.5, 0.1913], ["N", 0.6667, 0.8333, 0.1913], ["N", 0.5, 0.0, 0.1913], ["N", 0.6667, 0.3333, 0.1913], ["N", 0.8333, 0.6667, 0.1913], ["N", 0.8333, 0.1667, 0.1913], ["Ga", 0.0, 0.5, 0.2357], ["Ga", 0.1667, 0.8333, 0.2357], ["Ga", 0.0, 0.0, 0.2357], ["Ga", 0.1667, 0.3333, 0.2357], ["Ga", 0.3333, 0.6667, 0.2357], ["Ga", 0.3333, 0.1667, 0.2357], ["Ga", 0.5, 0.5, 0.2357], ["Ga", 0.6667, 0.8333, 0.2357], ["Ga", 0.5, 0.0, 0.2357], ["Ga", 0.6667, 0.3333, 0.2357], ["Ga", 0.8333, 0.6667, 0.2357], ["Ga", 0.8333, 0.1667, 0.2357], ["N", 0.1667, 0.6667, 0.2503], ["N", 0.3333, 1.0, 0.2503], ["N", 0.1667, 0.1667, 0.2503], ["N", 0.3333, 0.5, 0.2503], ["N", 0.5, 0.8333, 0.2503], ["N", 0.5, 0.3333, 0.2503], ["N", 0.6667, 0.6667, 0.2503], ["N", 0.8333, 1.0, 0.2503], ["N", 0.6667, 0.1667, 0.2503], ["N", 0.8333, 0.5, 0.2503], ["N", 0.0, 0.8333, 0.2503], ["N", 1.0, 0.3333, 0.2503], ["H", 0.3333, 1.0, 0.2734], ["H", 0.1667, 0.1667, 0.2734], ["H", 0.3333, 0.5, 0.2734], ["H", 0.5, 0.8333, 0.2734], ["H", 0.6667, 0.6667, 0.2734], ["H", 0.6667, 0.1667, 0.2734], ["H", 0.8333, 0.5, 0.2734], ["H", 0.0, 0.8333, 0.2734], ["H", 1.0, 0.3333, 0.2734], ["Hf", 0.1901, 0.1742, 0.9336], ["Hf", 0.7169, 0.9768, 0.8543], ["O", 0.9942, 0.4747, 0.6756], ["O", 0.4583, 0.168, 0.852], ["Hf", 0.9763, 0.5304, 0.8116], ["O", 0.3052, 0.6388, 0.6792], ["O", 0.9753, 0.267, 0.7283], ["O", 0.8019, 0.385, 0.7924], ["Hf", 0.6868, 0.1834, 0.9288], ["Hf", 0.1149, 0.4492, 0.7071], ["Hf", 0.4139, 0.7967, 0.8204], ["O", 0.0404, 0.3966, 0.7927], ["Hf", 0.6672, 0.4268, 0.7616], ["Al", 0.59, 0.4434, 0.8237], ["Hf", 0.475, 0.6903, 0.7051], ["N", 0.2234, 0.1562, 0.7325], ["N", 0.483, 0.3898, 0.7429], ["O", 0.3452, 0.8369, 0.9009], ["Hf", 0.2906, 0.026, 0.7074], ["O", 0.7627, 0.3336, 0.7354], ["O", 0.8242, 0.5999, 0.7419], ["O", 0.818, 0.1358, 0.9555], ["N", 0.4517, 0.104, 0.7391], ["O", 0.2126, 0.9928, 0.9115], ["Hf", 0.8059, 0.0108, 0.7032], ["O", 0.0272, 0.6805, 0.9006], ["N", 0.1344, 0.2836, 0.8474], ["N", 0.4952, 0.6316, 0.9082], ["O", 0.1615, 0.8854, 0.6736], ["N", 0.8331, 0.3316, 0.9006], ["O", 0.6676, 0.2951, 0.9592], ["O", 0.284, 0.336, 0.789], ["Hf", 0.8636, 0.5069, 0.703], ["O", 0.5332, 0.9859, 0.8426], ["O", 0.9273, 0.6625, 0.8363], ["N", 0.6261, 0.5662, 0.7922], ["N", 0.6901, 0.364, 0.6803], ["N", 0.3496, 0.335, 0.9067], ["N", 0.1977, 0.3434, 0.9567], ["Hf", 0.2514, 0.7076, 0.7566], ["O", 0.1918, 0.0356, 0.7912], ["Hf", 0.0397, 0.0178, 0.7596], ["Al", 0.9865, 0.7342, 0.7564], ["Hf", 0.1964, 0.6612, 0.8742], ["N", 0.0717, 0.5792, 0.7321], ["N", 0.6798, 0.9766, 0.901], ["O", 0.5258, 0.512, 0.9603], ["Hf", 0.6313, 0.1928, 0.8259], ["N", 0.6825, 0.4951, 0.9027], ["O", 0.4154, 0.8173, 0.729], ["Hf", 0.0187, 0.8154, 0.9327], ["Hf", 0.9829, 0.3196, 0.8746], ["N", 0.9294, 0.8264, 0.7854], ["O", 0.4647, 0.0318, 0.6784], ["Hf", 0.8668, 0.2491, 0.7664], ["O", 0.31, 0.502, 0.729], ["O", 0.4839, 0.5225, 0.6811], ["O", 0.8953, 0.9843, 0.8483], ["Hf", 0.0772, 0.8564, 0.8215], ["Hf", 0.7265, 0.784, 0.7808], ["Al", 0.1183, 0.2936, 0.8055], ["Hf", 0.3576, 0.1902, 0.7685], ["O", 0.3345, 0.6307, 0.7856], ["N", 0.3453, 0.6393, 0.851], ["O", 0.952, 0.9675, 0.6793], ["N", 0.3339, 0.6405, 0.9547], ["O", 0.1893, 0.8531, 0.959], ["N", 0.7835, 0.1466, 0.6778], ["O", 0.8784, 0.6758, 0.6786], ["Hf", 0.6766, 0.6409, 0.928], ["O", 0.0228, 0.1315, 0.9008], ["O", 0.8499, 0.6819, 0.9586], ["N", 0.0141, 0.9987, 0.9548], ["N", 0.0834, 0.8761, 0.7297], ["O", 0.179, 0.3338, 0.6791], ["O", 0.8395, 0.9338, 0.7435], ["Hf", 0.1372, 0.4872, 0.9427], ["O", 0.4728, 0.4277, 0.8513], ["O", 0.5756, 0.7011, 0.7465], ["O", 0.0929, 0.7123, 0.7857], ["O", 0.697, 0.3957, 0.8461], ["Al", 0.0627, 0.1006, 0.8618], ["N", 0.012, 0.4907, 0.8534], ["Hf", 0.4921, 0.8042, 0.925], ["O", 0.6308, 0.8374, 0.8143], ["Al", 0.3831, 0.4856, 0.9371], ["O", 0.9929, 0.5088, 0.9615], ["O", 0.3301, 0.1449, 0.9597], ["O", 0.4845, 0.1329, 0.9094], ["Al", 0.0024, 0.844, 0.6921], ["O", 0.8486, 0.8182, 0.9104], ["Hf", 0.3404, 0.3374, 0.7053], ["Hf", 0.6385, 0.1774, 0.7009], ["O", 0.386, 0.8899, 0.7822], ["O", 0.6686, 0.83, 0.9548], ["Hf", 0.4302, 0.5168, 0.7698], ["O", 0.5366, 0.2907, 0.7979], ["N", 0.1655, 0.4734, 0.8981], ["O", 0.7994, 0.1823, 0.8444], ["O", 0.4871, 0.9812, 0.9557], ["Al", 0.5243, 0.9976, 0.7561], ["Hf", 0.8533, 0.5145, 0.8805], ["Hf", 0.5109, 0.3226, 0.8875], ["O", 0.9839, 0.1497, 0.7837], ["Al", 0.346, 0.0078, 0.9403], ["O", 0.6803, 0.0502, 0.7324], ["Hf", 0.3245, 0.4624, 0.8705], ["Hf", 0.8446, 0.9899, 0.9291], ["N", 0.2387, 0.8207, 0.8411], ["Hf", 0.3253, 0.9884, 0.8724], ["O", 0.6475, 0.8356, 0.6817], ["O", 0.3425, 0.1924, 0.6777], ["O", 0.1514, 0.0051, 0.8551], ["O", 0.6595, 0.1149, 0.7854]]}, "definitions": "The barrier for holes is the channel's valence edge less the insulator's, and that for electrons is the insulator's conduction edge less the channel's. By our own rule, the glass's valence edge passes over one filled level for every 20 anions, which in oxides usually puts it 0.2 to 0.7 eV under the highest, and with nitrogen can put it further. Its conduction edge passes over up to as many empty levels that are spread over fewer than ten atoms.", "run_times": ["r²SCAN and HSE06 on the channel's crystal (4 atoms): 11 s on 16 vCPUs (Intel Xeon).", "melt, quench and vibrations of the glass with PET-MAD, 6 runs (106 atoms): 945 to 2,847 s each on 4 vCPUs (AMD EPYC, Intel Xeon).", "r²SCAN relaxation of the glass in the DFT code, 6 runs (106 atoms): 215 to 670 s each on 16 vCPUs (AMD EPYC, Intel Xeon).", "levels of the glass in the DFT code, once with HSE06 and twice with dielectric-dependent PBE0, 6 runs (106 atoms): 436 to 1,176 s each on 16 vCPUs (AMD EPYC, Intel Xeon).", "melt and quench of the insulator on the channel with PET-MAD, 10 runs (282 atoms): 505 to 1,475 s each on 16 vCPUs (AMD EPYC, Intel Xeon).", "r²SCAN relaxation of the stack in the DFT code, 10 runs (372 atoms): 505 to 1,311 s each on 16 vCPUs (Intel Xeon)."]}